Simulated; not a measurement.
{"formula": "Ag6AlF8", "space_group": "P-3m1", "property": "relaxed structure and formation energy", "method": {"name": "r²SCAN", "program": "dft", "known_error": "On oxides and halides in our tests, it missed measured formation enthalpies by 0.07 eV per atom and volumes by 1% on average. Its competing phases and elements may have used any of our builds. Put on one zero, their energies agreed within 0.13 meV per atom in nine of ten, but about one magnetic run in fifty ended in another state."}, "notes": ["A learned potential took the relaxation's first steps, and DFT finished it. No distortion of lower symmetry was looked for, except any that an order of spins or orbitals brings, so the crystal may be unstable against one.", "The hull is built from a list of measured and predicted phases of these elements, in the same method. Most of those were relaxed by a learned potential and then loosely by DFT, which in a few left the potential's cell as it was.", "In our tests the cohesive energies of 22 transition metals missed by 0.4 eV per atom on average, and a compound carries its elements' errors in proportion.", "The states at the Fermi level are averaged over about 0.1 eV.", "A label such as F1 counts that element's sites, in the structure's order.", "The formation energy is relative to fcc Ag, fcc Al and F₂ molecules.", "Our list of phases has no other structure of this formula, so none was compared."], "structure": {"cell": {"a": 6.694, "c": 5.797}, "sites": [["Ag", "6i", 0.4757, 0.5243, 0.238], ["Al", "1a", 0, 0, 0], ["F", "2d", "1/3", "2/3", 0.5472], ["F", "6i", 0.1275, 0.8725, 0.8204]], "relaxed_in": "r²SCAN", "before_relaxation": {"source": "a calculated one from the Alexandria database", "space_group": "P-3m1", "cell": {"a": 6.797, "c": 6.022}, "sites": [["Ag", "6i", 0.4762, 0.5238, 0.2359], ["Al", "1a", 0, 0, 0], ["F", "2d", "1/3", "2/3", 0.5379], ["F", "6i", 0.1273, 0.8727, 0.8246]]}}, "values": {"formation_energy_eV_per_atom": -1.721, "energy_above_hull_meV_per_atom": 119, "cohesive_energy_eV_per_atom": 3.58, "band_gap_eV": 0.0, "states_at_fermi_level_per_eV_per_atom": 0.09, "unenhanced_sommerfeld_coefficient_mJ_per_K2_per_mol_of_atoms": 0.22, "density_g_per_cm3": 6.1, "volume_Å3_per_atom": 15.0, "magnetic_order": "none", "dimensions_of_bonding": 3, "is_polar": false, "nearest_neighbours_Å": {"Al–F": 1.81, "Ag–F": 2.33}, "neighbours": {"Ag": "4 F (2 at 2.33, 1 at 2.44 and 1 at 2.54 Å) and 4 Ag (1 at 2.82, 2 at 2.86 and 1 at 3.09 Å)", "Al": "6 F at 1.81 Å [AlF₆ octahedron]", "F1": "6 Ag (3 at 2.44 and 3 at 2.54 Å)", "F2": "1 Al at 1.81 Å and 2 Ag at 2.33 Å"}, "shortest_distances_of_other_pairs_Å": {"Ag–Al": 3.63}, "lowest_mixture_of_other_formulas": [{"formula": "Ag2AlF5", "space_group": "Immm", "share_of_atoms": 0.533, "formation_energy_eV_per_atom": -2.545, "structure_is_from": "Alexandria"}, {"formula": "Ag5F4", "space_group": "C2/m", "share_of_atoms": 0.4, "formation_energy_eV_per_atom": -1.064, "structure_is_from": "our own calculations"}, {"formula": "Ag2F", "space_group": "P-3m1", "share_of_atoms": 0.067, "formation_energy_eV_per_atom": -0.847, "structure_is_from": "the Materials Project"}], "energy_above_that_mixture_meV_per_atom": 119}, "notes_on_the_results": {"notes": ["Through its 4 F, Ag shares edges with 3 Ag, and corners with 6 Ag (Ag–F–Ag 72 to 131°) and 2 Al. Through its 6 F, Al shares corners with 12 Ag.", "No lower state came from starting with parallel or opposed spins.", "Its Fermi level lies about 1.3 eV above a gap of about 0.4 eV, with 1 electron between them for every 15 atoms."]}, "run_times": {"relaxation_and_ground_state": ["The learned potential PET-MAD, first guess at the structure, which DFT may not use (15 atoms): 13 s on 4 vCPUs (AMD EPYC).", "r²SCAN single point, 6 runs (15 atoms): from 10 s (48 k-points, spin-polarised) to 30 s (5×5×5 k-mesh, spin-polarised, light settings) on 4 vCPUs (Intel Xeon), summing to 94 s.", "r²SCAN single point, 5 runs: from 7 s (30 atoms, 75 k-points, spin-polarised, light settings) to 17 s (15 atoms, 5×5×5 k-mesh, spin-polarised, light settings) on 16 vCPUs, summing to 49 s.", "r²SCAN relaxation (15 atoms, 180 k-points, 6 steps): 7 s on 16 vCPUs (Intel Xeon).", "r²SCAN single point with band energies (15 atoms, 243 k-points, bands at 142 k-points): 14 s on 16 vCPUs (Intel Xeon).", "Together these used 26 vCPU-minutes."]}}